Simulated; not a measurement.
{"step": "Al(dmap)(CH3)2* → Al(dmap)(CH3)* + CH3*", "covered_by": "dmap*, 6 in the cell, or 3.3 a nm²", "abbreviations": {"dmap": "1-dimethylamino-2-propoxide, C5H12NO"}, "face": "θ-CuAl₂(001)", "about": "Part of a network of reactions for the thermal atomic layer deposition of CuAl2 on itself. The slab was cut from the crystal at rev-vdW-DF2's lattice (a = 6.044, c = 4.870 Å), and is 7.1 Å thick, with its lowest 55% of atoms held and Al outermost. In rev-vdW-DF2 it had the lowest surface energy of 29 endings of 9 low-index faces that aren't polar, each in its smallest cell, at chemical potentials midway between those of the film's equilibria with its two neighbouring solids. In rev-vdW-DF2's tests of this slab with Cl, CO and an adatom, a finer k-mesh than the energies' moved an energy of adsorption by up to 0.07 eV (5.8%), a wider cell (where the site was the same) by 0.02 eV (1.8%), and more held layers by 0.10 eV (8.0%), where the percentages are of those energies' mean size. The film is taken to be this form of the crystal, though it may grow in another, or be amorphous.", "method": "Plane-wave PAW DFT in our DFT code. rev-vdW-DF2 made the structures and vibrations, from starts that learned potentials proposed, and r²SCAN+rVV10, optB88-vdW and RPBE are single points on those structures. optB88-vdW is close kin to rev-vdW-DF2, so their agreement shows little. RPBE has no dispersion, so it binds large fragments too weakly, to the slab and to each other. A star marks what is adsorbed. Energies are electronic, with no zero-point energy unless they say so. PET-MAD ran with D3 dispersion. The slab is Al80Cu30, with its lowest 60 atoms held, in a cell of 1.83 nm² by 27.5 Å, with a dipole correction. Its k-mesh is 2×2 shifted for structures and 3×3 for energies, which are extrapolated from a Gaussian smearing of 0.2 eV. Each energy had a search for lower electronic states. rev-vdW-DF2's also tested for a magnet, and the other methods have spin only where it found one. In a bond or a structure the slab's atoms are marked (s) and the layer's (l), and z is from the slab's highest atom under the layer alone. Atoms count as bonded within 1.22 times the sum of their covalent radii plus 0.1 Å, and hollows of different stacking aren't told apart. Wavenumbers are with the slab held still, so by the reduced mass the stretch of a bond to one of its atoms is too low, by up to about half where that atom is much the lighter. The layer is held still too, so the stretch of a heavy atom's bond to one of its light atoms can be several times too low. The layer's copies are spectators, and whatever the equation names is added to them. Every structure has that same count, which stay whole on the slab but are arranged anew, and its energy is taken against the layer alone, as its own search arranged it, which needn't be the lowest way. What is added can squeeze the spectators into the rest of a small cell, which can cost more than on a wide face at this coverage. Only a metal atom that is added, bare or in a complex, may bond to spectators, and not if one of its ligands is their like. Any other bond to one counts as another species, and so as another step. Whether such a layer would form, or last at a process's temperature, isn't tested here. Each reactant and product is at its lowest found, in a cell of its own with the whole layer.", "the_layer_alone_in_rev-vdW-DF2": {"copies_by_their_bonds": {"O to 2 Al": 2, "N to 1 Al; O to 1 Al": 2, "O to 1 Al": 1, "N to 1 Al; O to 2 Al": 1}}, "search": "The learned potential PET-MAD began 18 scans and 40 guesses with the bonds half made, tried tops in 64 further arrangements of the spectators, and refined the lowest. DFT tried 2 of its lowest paths, and a lower one may exist. Moves between sites, of the spectators too, are taken to be faster than the step.", "known_errors": ["Against 15 barriers of small molecules on Ru, Rh, Ir and NiAl, derived from measurements (three are those of functionals that match molecular beams, one of them RPBE), the mean absolute error was 0.41 eV (46% of the mean size) in rev-vdW-DF2, 0.50 (55%) in r²SCAN+rVV10, 0.35 (39%) in optB88-vdW and 0.16 (18%) in RPBE. On average rev-vdW-DF2 put the 7 from the gas 0.56 eV (77%) too low, the 5 splittings on the surface 0.29 eV (31%) too low and the 3 recombinations 0.28 eV (22%) too high. In rev-vdW-DF2, 29 differences between them of over 0.2 eV (0.87 on average) were 58% off, and 86% had the right sign. So rev-vdW-DF2 missed our pass mark (0.2 eV and 25%, with differences under 50% off and 85% right in sign). RPBE met it. Trends between faces are barely tested. No measured case had a halogen, a precursor or a large ligand, or was on Mo or a silicide.", "In all 26 whole reactions that were checked against tabulated enthalpies (of metal halides, carbonyls and RuO₄), all four methods put the way from the gaseous precursor to the film too far uphill, by a mean 1.6 to 1.9 eV a molecule (47% to 57% of the mean size). Their spread doesn't show this error, and how it's shared among the steps is unknown.", "That check is of clean faces. Among spectators only two values were checked, water's binding among O on Ru and CO's barrier to burning among O on Rh (with 0.44 of a layer, against the measured 0.5), and the mean absolute error was 0.18 eV (20% of the mean size) in rev-vdW-DF2, 0.33 (37%) in r²SCAN+rVV10, 0.18 (21%) in optB88-vdW and 0.27 (30%) in RPBE. These are too few for a pass.", "A lower arrangement may exist. A fragment that is no step's reactant has seldom had such a start.", "Of 161 random states and tops on covered faces, a search twice as long from another seed found one lower by over 0.1 eV for 29 (18%), by 1.12 eV at most, and only a higher one for 25. It found one for 1 of the 2 that had none.", "In 14 random cases with no spin in the narrower cells, VASP's r²SCAN+rVV10 gave the saddles' heights over their two ends within 0.008 eV of this program's on average (1.0% of their mean size), and 0.04 eV at worst."], "outcome": "The top is a saddle that was converged on DFT's forces, with a negative curvature along its mode. DFT relaxations from its two sides gave the structures before and after it. Those could stop at 0.05 eV/Å, so either may be a shelf and no true minimum.", "top_above_the_reactants_eV": {"covered": {"rev-vdW-DF2": 2.28, "r²SCAN+rVV10": 2.03, "optB88-vdW": 2.26, "RPBE": 3.52, "range": "1.49 eV, 59% of their mean size (0.25 eV without RPBE)"}, "clean": {"rev-vdW-DF2": 0.33, "r²SCAN+rVV10": 0.3, "optB88-vdW": 0.39, "RPBE": 0.46}}, "top_above_the_free_molecule_eV": {"covered": {"rev-vdW-DF2": 1.7, "r²SCAN+rVV10": 1.41, "optB88-vdW": 1.41, "RPBE": 3.97, "range": "2.56 eV, 121% of their mean size (0.29 eV without RPBE)", "signs": "agree"}, "clean": {"rev-vdW-DF2": -1.32, "r²SCAN+rVV10": -1.49, "optB88-vdW": -1.38, "RPBE": 0.27}}, "top_above_the_products_eV": {"covered": {"rev-vdW-DF2": 0.95, "r²SCAN+rVV10": 0.82, "optB88-vdW": 0.99, "RPBE": 2.49, "range": "1.67 eV, 127% of their mean size (0.17 eV without RPBE)"}, "clean": {"rev-vdW-DF2": 0.42, "r²SCAN+rVV10": 0.29, "optB88-vdW": 0.49, "RPBE": 0.88}}, "reaction_energy_eV": {"covered": {"r²SCAN+rVV10": 1.21, "optB88-vdW": 1.27, "RPBE": 1.04, "signs": "agree"}, "clean": {"rev-vdW-DF2": -0.09, "r²SCAN+rVV10": 0.01, "optB88-vdW": -0.1, "RPBE": -0.42}}, "rise_of_the_top_from_the_clean_face_eV": {"rev-vdW-DF2": 3.03, "r²SCAN+rVV10": 2.89, "optB88-vdW": 2.79, "RPBE": 3.7, "range": "0.91 eV, 29% of their mean size (0.24 eV without RPBE)", "signs": "agree"}, "rates": {"about": "By transition-state theory, at kT/h over the highest in free energy of the top and the two sides, with no tunnelling, diffusion or count of equivalent paths. Where two fragments meet, a constant is per site, and is to be multiplied by both coverages. The adsorbate's atoms vibrate harmonically on a rigid slab, with imaginary modes and those under 50 cm⁻¹ raised to that, which understates the entropy of what is loosely bound. They leave out the layer's own vibrations and the entropy of its arrangements.", "°C": [200, 300, 400], "forward": {"rev-vdW-DF2_zero_point_change_to_the_top_eV": -0.01, "rev-vdW-DF2_prefactor_over_the_top_at_300_°C_per_s": "1.9e+10", "log10_rate_constant_per_s": {"rev-vdW-DF2": [-13.8, -9.6, -6.7], "r²SCAN+rVV10": [-11.2, -7.4, -4.8], "optB88-vdW": [-13.6, -9.5, -6.6], "RPBE": [-27.1, -20.6, -16.0], "range": [15.9, 13.2, 11.2], "range_without_RPBE": [2.6, 2.2, 1.9]}}, "backward": {"rev-vdW-DF2_zero_point_change_to_the_top_eV": 0.01, "rev-vdW-DF2_prefactor_over_the_top_at_300_°C_per_s": "3.8e+10", "log10_rate_constant_per_s": {"rev-vdW-DF2": [0.4, 2.1, 3.3], "r²SCAN+rVV10": [1.8, 3.3, 4.3], "optB88-vdW": [-0.1, 1.7, 3.0], "RPBE": [-16.0, -11.4, -8.2], "range": [17.8, 14.7, 12.5], "range_without_RPBE": [1.9, 1.6, 1.3]}}, "from_the_gas": {"about": "Of an ideal gas that is trapped at every collision, and then either leaves or takes this step, on 15 sites a nm². It assumes a free way to where the path begins, which may be a ready hole in the layer, so the real chance may be orders of magnitude lower.", "collisions_per_site_and_s_at_10_Pa": [6400.0, 5800.0, 5400.0], "log10_chance_per_collision_if_the_way_in_is_free": {"rev-vdW-DF2": [-25.9, -22.5, -20.2], "r²SCAN+rVV10": [-22.7, -19.9, -17.9], "optB88-vdW": [-22.7, -19.9, -17.9], "RPBE": [-50.0, -42.5, -37.1], "range": [27.3, 22.6, 19.2], "range_without_RPBE": [3.2, 2.6, 2.3]}}}, "in_rev-vdW-DF2": {"apart": {"Al(dmap)(CH3)2*": "it lies clear of the slab", "Al(dmap)(CH3)*": "it lies clear of the slab", "CH3*": "C to 1 Al"}, "along_the_path": {"before": {"eV_against_the_top_on_the_structures_mesh": -0.47, "parting_Al1–C2_Å": 1.99, "bonded": "Al to 3 Al; O to 1 Al"}, "top": {"eV_against_the_top_on_the_structures_mesh": 0.0, "parting_Al1–C2_Å": 2.55, "bonded": "Al to 3 Al; C to 1 Al; O to 1 Al"}, "after": {"eV_against_the_top_on_the_structures_mesh": -0.3, "parting_Al1–C2_Å": 3.76, "bonded": "Al to 3 Al and 1 Cu; C to 1 Al; O to 1 Al"}}, "at_the_top": {"bonds_to_the_slab_Å": {"Al1–Al(s)": [2.48, 3.08, 3.17], "C2–Al(s)": [2.06], "O16–Al(s)": [1.98]}, "own_bonds_Å": {"Al1–C2": 2.55, "Al1–C6": 1.98, "C10–C14": 1.51, "Al1–O16": 1.83, "C14–O16": 1.47, "C14–C17": 1.55, "C17–N20": 1.47, "N20–C21": 1.46, "N20–C25": 1.46}, "bader_charge_e": "not given, as its basins were doubtful", "work_function_eV": {"the_layer_alone": 2.36, "with_it": 2.47}, "wavenumbers_cm-1": "77i 63 80 92 113 129 137 160 163 178 183 185 204 223 238 240 248 263 278 317 354 388 404 421 446 477 499 518 605 611 627 634 671 793 841 890 906 1002 1029 1040 1077 1081 1130 1133 1149 1161 1173 1243 1300 1312 1337 1351 1369 1383 1389 1401 1403 1411 1416 1418 1430 1433 1440 1444 1448 1458 2811 2826 2863 2870 2925 2926 2939 2948 2968 2983 2996 3004 3008 3012 3019 3022 3040 3051", "to_the_nearest_spectators_Å": ["H4–H(l) 2.00", "H11–H(l) 2.03", "H5–H(l) 2.04"], "structure_Å": "Al1 0.00 0.00 1.69; C2 1.77 -1.83 1.58; H3 1.97 -1.13 2.41; H4 2.53 -2.62 1.68; H5 0.81 -2.35 1.78; C6 -0.87 -0.28 3.45; H7 -1.95 -0.17 3.29; H8 -0.54 0.45 4.21; H9 -0.70 -1.29 3.84; C10 0.55 3.22 2.95; H11 0.26 3.67 1.99; H12 -0.31 2.71 3.39; H13 0.85 4.04 3.62; C14 1.68 2.25 2.71; H15 2.53 2.79 2.25; O16 1.26 1.32 1.66; C17 2.20 1.52 3.97; H18 2.41 0.48 3.68; H19 3.18 1.98 4.23; N20 1.35 1.50 5.16; C21 1.57 2.64 6.03; H22 0.89 2.59 6.89; H23 2.62 2.67 6.43; H24 1.38 3.58 5.50; C25 1.55 0.26 5.92; H26 0.86 0.24 6.77; H27 2.59 0.17 6.31; H28 1.34 -0.61 5.28; Al(s) 1.62 1.78 -0.23; Al(s) -0.72 -0.41 -0.65; Al(s) 1.95 -1.35 -0.41; H(l) 3.81 -3.37 3.03; H(l) -1.71 4.16 2.04; H(l) -0.56 -3.43 2.84"}}, "notes": ["Al(dmap)(CH3)2* is bound differently on the clean face (Al to 3 Al; O to 1 Al; N to 1 Al), so the two faces' values are of unlike states.", "Al(dmap)(CH3)* is bound differently on the clean face (Al to 3 Al; O to 1 Al), so the two faces' values are of unlike states.", "Some of the clean face's values are from a cell of another width.", "In RPBE the reactant lies above the free molecule at this structure, so barriers and rates from that state mean little there."], "notes_on_the_results": {"doubts": ["The top, with the layer, moves an atom of the slab by about 0.85 Å, so it doesn't simply lie on the face as that was cut."]}, "run_times": ["a search for a fragment's layers with the learned potential PET-MAD (300 atoms): 11,188 s on 16 vCPUs (AMD EPYC).", "anneals by molecular dynamics, and relaxations with a learned potential, and not DFT (224 atoms): 118 s on one shared H100.", "relaxations with a learned potential, and not DFT (224 atoms): 2 s on one shared H100.", "rev-vdW-DF2 relaxation of a slab in our DFT code, 5 runs (224 atoms): 191 to 628 s each on 16 vCPUs (AMD EPYC).", "rev-vdW-DF2 single point on a slab in our DFT code, with a search for lower electronic states, 2 runs (224 to 252 atoms): 166 to 196 s each on 32 vCPUs (AMD EPYC).", "a search for a fragment's poses with the learned potential PET-MAD (138 atoms): 1,547 s on 16 vCPUs (AMD EPYC).", "a search for a step's saddles with the learned potential PET-MAD, 2 runs (138 to 252 atoms): 2,345 to 3,909 s each on 16 vCPUs (AMD EPYC).", "a search for a fragment's poses among spectators with the learned potential PET-MAD (252 atoms): 6,668 s on 16 vCPUs (AMD EPYC).", "rev-vdW-DF2 search for a saddle and its ends in our DFT code, with the learned potential PET-MAD choosing the steps (252 atoms): 2,457 s on 16 vCPUs (Intel Xeon).", "r²SCAN+rVV10 single point on a slab in our DFT code, with a search for lower electronic states, 2 runs (224 to 252 atoms): 181 to 241 s each on 32 vCPUs (AMD EPYC, Intel Xeon).", "optB88-vdW single point on a slab in our DFT code, with a search for lower electronic states, 2 runs (224 to 252 atoms): 58 s each on 32 vCPUs (AMD EPYC).", "RPBE single point on a slab in our DFT code, with a search for lower electronic states, 2 runs (224 to 252 atoms): 46 to 69 s each on 32 vCPUs (AMD EPYC).", "rev-vdW-DF2 single point on a slab in our DFT code, with a search for lower electronic states (224 atoms): 58 s on 16 vCPUs (AMD EPYC).", "rev-vdW-DF2 force constants of an adsorbate by finite differences in our DFT code, 5 runs (252 atoms): 1,038 to 2,109 s each on 16 vCPUs (AMD EPYC, Intel Xeon)."]}